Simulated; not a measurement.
{"formula": "Dy3S2Cl5", "space_group": "Pnma", "property": "Bader charges", "method": {"name": "r²SCAN, with Bader's analysis of the density", "program": "our DFT code", "known_error": "In our tests on ten compounds of lanthanides with 4f in the core, our DFT code's charge on the lanthanide was 0.03 to 0.08 e higher than VASP's, and no other element's differed by more."}, "notes": ["A Bader charge is not an oxidation state: in a salt it's usually smaller, and in an alloy it also counts how the atoms share the space.", "Our own script averages the atoms' charges, and gives any maximum of the density on a bond between two like atoms of a non-metal or metalloid to those atoms.", "The remaining notes are on the crystal's structure and ground state.", "Dy is calculated as trivalent, with its 4f electrons held in the core, so their moment and levels are left out. Its PAW file is pslibrary's, regenerated with an added f projector that was set by agreement with VASP.", "The gap in r²SCAN is usually too narrow, but the 4f levels that are left out, above all Pr's and Tb's, can really lie inside a wide gap, and make the real one narrower still."], "structure": {"cell": {"a": 6.793, "b": 21.653, "c": 6.339}, "sites": [["Dy", "4c", 0.0395, 0.25, 0.0506], ["Dy", "8d", 0.1221, 0.0975, 0.4507], ["S", "8d", 0.1693, 0.6721, 0.6899], ["Cl", "4c", 0.1857, 0.25, 0.6549], ["Cl", "8d", 0.0371, 0.6166, 0.1643], ["Cl", "8d", 0.1695, 0.5196, 0.6748]], "relaxed_in": "r²SCAN", "starting_structure": "a calculated one from the Materials Project"}, "values": {"mean_charges_e": {"Dy": 2.08, "S": -1.25, "Cl": -0.75}, "mean_basin_volumes_Å3": {"Dy": 15.4, "S": 26.2, "Cl": 26.9}}, "ground_state": {"method": "r²SCAN", "program": "our DFT code", "energy_above_hull_meV_per_atom": 6, "magnetic_order_without_4f_moments": "none"}, "run_times": {"this_property": ["Our DFT code, r²SCAN single point with Bader charges (40 atoms, 50 k-points): 36 s on 16 vCPUs (AMD EPYC)."]}}